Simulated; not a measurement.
{"formula": "MgAu2", "space_group": "Cmcm", "property": "orbital make-up of the electronic states", "method": {"name": "r²SCAN, with Löwdin's projections of the states", "program": "our DFT code", "known_error": "In our tests on 61 crystals, our DFT code and VASP agreed within 0.05 eV on a centre and 1 point on a share nine times in ten, but another choice of orbitals often changes a share by 10 to 60% of itself, and typically moves a centre by 0.1 eV, or by 0.3 for an early metal's d and 0.7 for a metal's p."}, "notes": ["Our DFT code projects the states on free atoms' orbitals, made orthogonal by Löwdin's method, and our own script averages over energy, so counts and shares are approximate.", "A shell's centre is the mean energy of the middle 80% of its filled states, over all its element's atoms, and its marks are the means around their 10% and 90% points. Its count includes its share of the bonds, so a formally empty shell has one too.", "Energies are from the Fermi level, and states are counted down to −12 eV. A shell may have gaps between its marks, so its centre is a mean and needn't be a level. Weight in a distant band can pull a mark far out, and the centre too.", "Densities of states are of both spins, and are converged to about 5%, except beside narrow peaks and in dips. Those at the Fermi level are averaged over about 0.1 eV, so beside a steep edge they take in its tail.", "These states are calculated without spin–orbit coupling, which would split Au 5d."], "caution": "Some of these results are doubtful; see the notes after them.", "values": {"filled_shells": {"Au 5d": {"electrons_per_atom": 9.8, "centre_eV": -4.86, "lower_mark_eV": -6.4, "upper_mark_eV": -3.2}}, "states_at_the_fermi_level_per_eV_per_atom": 0.25, "mean_states_per_eV_per_atom_in_ranges_from_the_fermi_level": {"−1.5 to 0 eV": 0.26, "−0.3 to 0 eV": 0.24, "0 to 0.3 eV": 0.25, "0 to 1.5 eV": 0.26}, "shares_at_the_fermi_level_percent": {"Au 5d": 15, "the rest": 85}, "states_at_the_fermi_level_per_eV_per_atom_of_its_element": {"Au 5d": 0.056}}, "structure": {"cell": {"a": 3.897, "b": 12.834, "c": 4.171}, "sites": [["Mg", "4c", 0, 0.094, 0.25], ["Au", "4c", 0, 0.4255, 0.25], ["Au", "4c", 0, 0.7533, 0.25]], "relaxed_in": "r²SCAN", "starting_structure": "a calculated one from the Alexandria database"}, "ground_state": {"method": "r²SCAN", "program": "our DFT code", "energy_above_hull_meV_per_atom": 4, "magnetic_order": "none"}, "notes_on_the_results": {"notes": ["Within 1.5 eV of the Fermi level the density of states, per eV and atom and averaged over about 0.1 eV, is highest (0.29) at −0.50 eV. Within 1.5 eV of the Fermi level it is lowest (0.24) at +1.10 eV.", "The rest of the states lies in shells that aren't named, such as most elements' outer s, or in no orbital, as between the atoms. At the Fermi level it is so large that the named shells are a poor description. Most metals' empty p shells aren't projected on, so their neighbours' counts and shares take in part of that weight.", "The remaining notes are on the crystal's structure and ground state.", "The crystal's relaxation moved far from the starting structure."]}, "run_times": {"this_property": ["Our DFT code, r²SCAN single point with density of states (6 atoms, 900 k-points, 5,184-point k-mesh for the density of states): 22 s on 16 vCPUs (AMD EPYC)."]}}